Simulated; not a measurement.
{"film": "amorphous In–Ga–Zn oxide (In:Ga:Zn = 2:1:1)", "defect": "none", "method": "Plane-wave PAW DFT in VASP 6.6.1, with the potentials In_d, Ga_d_GW, Zn, O and H, at 450 eV, in a periodic amorphous cell of about 72 metal atoms, made self-consistent at the one k-point (¼, ¼, ¼). Each run begins with a rough one in PBEsol, which in a charged cell gives a BRMIX warning, as it starts from neutral atoms. Every run is a single point at a structure that r²SCAN relaxed in our DFT code, in a cell that a learned potential had quenched. r²SCAN and LAK are meta-GGAs, and HSE06 is a screened hybrid. A quadrupole coupling, as NMR sees it, is C_Q = eQV_zz/h, where V_zz is the largest principal value in size of the electric field gradient at the nucleus, with the atoms at rest and no spin. η is that tensor's asymmetry, from 0 to 1, and near 1 the sign of C_Q means little. Q is 2.85783 for ²H, −25.58 for ¹⁷O, 772 for ¹¹⁵In, 107 for ⁷¹Ga and 122 for ⁶⁷Zn, in mb (Pyykkö, Mol. Phys. 116, 1328, 2018), the last good to 8%. The cores are frozen, so their polarisation is left out. Semicore r²SCAN frees the s and p shells under the metals' d shells, with their _sv_GW potentials at 520 eV. In, Ga and Zn count as bonded to O within 2.65, 2.35 and 2.5 Å, and to H within 2.45, 2.2 and 2.25, and H to O within 1.3.", "film's_making": "The film is modelled by 8 cubic, periodic and stoichiometric cells of 171 atoms, with no surface and no hydrogen of their own. A learned potential cooled each from a melt, at 10 K/ps from 1,900 to 700 K, at no pressure. r²SCAN relaxed the cells to zero pressure, though a cube keeps a shear stress of about 1 GPa, and aged them: it put a vacancy (neutral, and +2) or a proton at each O, or a hydride beside each metal atom, relaxed, undid that and relaxed again, and kept any form that was over 0.04 eV lower with no O–O or metal–metal bond. A wider search can still find lower ones. A sputtered or ALD film isn't made so, and its structure may differ.", "known_errors": "Against PySCF's r²SCAN with all electrons in 11 small molecules, the gradients at In, Ga and Zn were on average 10 to 12% too small with the usual potentials, and 2 to 4% with semicore ones, which free the next s and p shells. With either they were about 4% too small at O, and 3% too large at H. In four cells of amorphous InGaZnO₄, semicore potentials raised In's by 10%, Ga's by 9% and Zn's by 4%. No value here is corrected for that. In five defects' cells with the usual potentials, a cutoff of 600 eV or four k-points moved an element's in r²SCAN by under 1% on average. No larger cell was tried, and no second code has repeated a film.", "lab_check": "Against seven measured couplings of Zn, Ga and O in crystalline oxides and hydroxides, r²SCAN's median miss was 20%, which misses our bar of 15%, LAK's 20% and HSE06's 18%. r²SCAN's were 20 to 26% too small at three Ga, 43% at the one Zn, and up to 17% too large at three O. With semicore potentials, which we tried afterwards, its median miss was 18%. We found none at In or H, or in a film.", "series": "Quadrupole couplings: perfect cells of amorphous In–Ga–Zn oxide (In:Ga:Zn = 2:1:1)", "cell": {"name": "cell 7", "atoms": "In36 Ga18 Zn18 O99", "side_Å": 13.11, "film's_density_g/cm³": 6.1}, "¹¹⁵In": {"columns": "the atom (and its neighbours), its shortest and longest bonds in Å, C_Q in MHz in r²SCAN, LAK, HSE06 and semicore r²SCAN, and η in r²SCAN", "rows": ["0 (5 O) 2.07 2.32 -169 -168 -178 192 0.93", "1 (6 O) 2.07 2.40 -218 -216 -232 -228 0.64", "2 (6 O) 2.10 2.60 149 148 156 153 0.66", "3 (6 O) 2.15 2.27 -141 -139 -148 -144 0.49", "4 (6 O) 2.09 2.27 -112 -111 -120 -122 0.52", "5 (5 O) 2.02 2.40 -345 -342 -366 -365 0.45", "6 (5 O) 2.06 2.19 131 128 135 146 0.48", "7 (6 O) 2.09 2.36 131 132 136 135 0.24", "8 (6 O) 2.10 2.21 101 100 106 106 0.47", "9 (5 O) 2.05 2.22 -169 -168 -179 -178 0.52", "10 (5 O) 2.05 2.40 -240 -237 -255 -268 0.31", "11 (5 O) 2.06 2.24 150 148 159 160 0.71", "12 (5 O) 2.05 2.20 137 135 144 152 0.91", "13 (6 O) 2.11 2.46 169 165 175 178 0.27", "14 (5 O) 2.02 2.15 -50 -50 -54 -59 0.86", "15 (6 O) 2.05 2.31 -293 -292 -307 -299 0.28", "16 (6 O) 2.10 2.50 256 254 268 274 0.40", "17 (6 O) 2.13 2.47 -177 -175 -187 -193 0.27", "18 (6 O) 2.09 2.60 -206 -206 -217 -217 0.42", "19 (5 O) 2.02 2.45 -234 -232 -246 -254 0.38", "20 (4 O) 2.04 2.11 204 199 215 231 0.93", "21 (5 O) 2.09 2.21 92 92 -96 112 0.99", "22 (6 O) 2.09 2.58 140 138 149 156 0.60", "23 (6 O) 2.11 2.43 -138 -137 -144 -148 0.29", "24 (5 O) 2.09 2.23 179 176 188 204 0.63", "25 (4 O) 2.01 2.19 348 344 370 375 0.86", "26 (5 O) 2.07 2.32 88 85 94 100 0.90", "27 (6 O) 2.17 2.59 164 163 173 178 0.89", "28 (5 O) 2.09 2.16 175 174 185 200 0.38", "29 (5 O) 2.11 2.25 -173 -170 -182 -198 0.82", "30 (5 O) 2.06 2.23 155 152 162 168 0.53", "31 (5 O) 2.06 2.22 -160 -158 -171 -177 0.58", "32 (4 O) 2.01 2.12 -260 -256 -277 -289 0.87", "33 (6 O) 2.10 2.38 -244 -242 -254 -252 0.52", "34 (6 O) 2.10 2.47 267 265 281 286 0.71", "35 (5 O) 2.13 2.22 270 267 285 301 0.41"], "mean_size_of_C_Q_MHz": {"all": {"r²SCAN": 184, "LAK": 182, "HSE06": 194, "semicore r²SCAN": 200}, "the 3 with 4 O": {"r²SCAN": 271, "LAK": 266, "HSE06": 288, "semicore r²SCAN": 298}, "the 17 with 5 O": {"r²SCAN": 172, "LAK": 170, "HSE06": 181, "semicore r²SCAN": 190}, "the 16 with 6 O": {"r²SCAN": 182, "LAK": 180, "HSE06": 191, "semicore r²SCAN": 192}}}, "⁷¹Ga": {"columns": "the atom (and its neighbours), its shortest and longest bonds in Å, C_Q in MHz in r²SCAN, LAK, HSE06 and semicore r²SCAN, and η in r²SCAN", "rows": ["36 (5 O) 1.86 2.09 -17.1 -17.3 -18.0 -18.9 0.61", "37 (4 O) 1.83 1.92 23.9 23.8 24.5 26.0 0.60", "38 (4 O) 1.87 1.87 14.4 14.3 14.7 16.1 0.26", "39 (4 O) 1.79 1.90 -16.0 -16.0 -16.7 -17.5 0.60", "40 (4 O) 1.83 1.90 18.5 18.6 19.1 20.2 0.88", "41 (4 O) 1.80 1.95 -24.0 -24.2 -25.0 -25.9 0.84", "42 (4 O) 1.83 1.90 19.2 19.1 19.9 20.8 0.64", "43 (4 O) 1.82 1.88 10.9 11.0 11.4 11.9 0.70", "44 (5 O) 1.81 2.16 18.7 19.2 19.5 19.5 0.61", "45 (4 O) 1.82 1.96 20.3 20.5 21.3 22.2 0.84", "46 (5 O) 1.88 2.01 -8.6 -8.6 -8.8 -9.7 0.93", "47 (4 O) 1.78 1.91 17.3 -17.5 -18.2 -18.6 1.00", "48 (4 O) 1.82 1.97 -20.9 -21.1 -21.7 23.7 0.99", "49 (4 O) 1.84 1.87 6.1 6.0 6.2 5.9 0.56", "50 (4 O) 1.85 1.97 29.2 29.4 30.1 31.8 0.76", "51 (4 O) 1.76 1.88 -22.7 -22.8 -23.9 -24.6 0.42", "52 (4 O) 1.83 1.87 7.2 7.2 7.6 8.2 0.97", "53 (4 O) 1.79 1.88 -13.2 -13.2 -13.9 -14.5 0.87"], "mean_size_of_C_Q_MHz": {"all": {"r²SCAN": 17.1, "LAK": 17.2, "HSE06": 17.8, "semicore r²SCAN": 18.7}, "the 15 with 4 O": {"r²SCAN": 17.6, "LAK": 17.6, "HSE06": 18.3, "semicore r²SCAN": 19.2}, "the 3 with 5 O": {"r²SCAN": 14.8, "LAK": 15.0, "HSE06": 15.4, "semicore r²SCAN": 16.0}}}, "⁶⁷Zn": {"columns": "the atom (and its neighbours), its shortest and longest bonds in Å, C_Q in MHz in r²SCAN, LAK, HSE06 and semicore r²SCAN, and η in r²SCAN", "rows": ["54 (4 O) 1.90 2.08 -21.2 -21.4 -22.0 -21.9 0.71", "55 (4 O) 1.93 2.16 24.4 24.8 24.8 25.7 0.30", "56 (4 O) 1.96 2.06 -19.0 -19.2 -19.6 -19.9 0.88", "57 (4 O) 1.89 2.07 23.1 23.5 23.7 24.1 0.55", "58 (4 O) 1.89 2.25 -34.2 -34.5 -35.9 -34.4 0.55", "59 (4 O) 1.89 2.08 -26.2 -26.3 -27.4 -26.0 0.43", "60 (4 O) 1.87 2.12 -32.2 -32.2 -34.1 -33.3 0.66", "61 (5 O) 1.96 2.31 -21.5 -22.0 -21.9 -21.5 0.57", "62 (4 O) 1.90 2.11 30.3 30.8 30.8 31.8 0.24", "63 (4 O) 1.89 2.05 24.4 25.0 24.8 24.4 0.51", "64 (4 O) 1.92 2.11 22.3 22.7 22.8 22.8 0.83", "65 (5 O) 1.85 2.49 -36.3 -36.4 -38.5 -37.8 0.59", "66 (4 O) 1.89 2.04 -23.7 -23.8 -25.1 -24.8 0.47", "67 (4 O) 1.89 2.07 27.2 27.6 27.9 27.8 0.66", "68 (3 O) 1.86 1.92 51.5 52.3 52.3 53.7 0.43", "69 (4 O) 1.88 1.98 13.3 13.5 13.4 -13.2 0.88", "70 (5 O) 1.97 2.19 21.5 21.9 21.7 22.2 0.47", "71 (4 O) 1.89 2.04 -15.3 -15.6 -16.1 -15.9 0.96"], "mean_size_of_C_Q_MHz": {"all": {"r²SCAN": 26.0, "LAK": 26.3, "HSE06": 26.8, "semicore r²SCAN": 26.7}, "the 14 with 4 O": {"r²SCAN": 24.1, "LAK": 24.4, "HSE06": 24.9, "semicore r²SCAN": 24.7}, "the 3 with 5 O": {"r²SCAN": 26.4, "LAK": 26.8, "HSE06": 27.4, "semicore r²SCAN": 27.1}}}, "¹⁷O": {"columns": "the atom (and its neighbours), its shortest and longest bonds in Å, C_Q in MHz in r²SCAN, LAK, HSE06 and semicore r²SCAN, and η in r²SCAN", "rows": ["72 (In3Zn) 2.10 2.15 2.61 2.45 2.77 2.60 0.97", "73 (In2Ga) 1.87 2.21 6.00 5.60 6.27 6.00 0.36", "74 (GaZn2) 1.81 1.91 4.74 4.40 4.89 4.75 0.44", "75 (In3) 2.02 2.16 -4.35 -4.02 -4.61 -4.33 0.98", "76 (In4) 2.10 2.25 -1.04 -0.98 -1.07 -1.01 0.58", "77 (In3Ga) 1.95 2.45 2.72 2.47 2.91 2.73 0.83", "78 (In3Zn) 2.06 2.22 2.95 2.80 3.03 2.95 0.68", "79 (In2Zn) 1.91 2.09 4.38 4.02 4.65 4.39 0.40", "80 (InGaZn2) 1.89 2.14 3.28 3.11 3.40 3.28 0.48", "81 (In2Zn) 1.95 2.13 -2.57 -2.44 -2.80 -2.57 0.85", "82 (In3) 2.11 2.21 5.91 5.46 6.23 5.90 0.75", "83 (In2Ga2) 1.85 2.43 -3.32 -3.19 -3.41 -3.31 0.22", "84 (InZn2) 1.89 2.07 2.76 2.59 2.88 2.75 0.74", "85 (In3Ga) 1.92 2.47 -2.52 -2.43 -2.58 -2.53 0.83", "86 (In4) 2.15 2.47 -1.50 -1.39 -1.62 -1.50 0.43", "87 (In2Ga) 1.81 2.19 4.69 4.29 4.94 4.70 0.72", "88 (InGaZn) 1.86 2.29 4.87 4.61 5.06 4.87 0.54", "89 (In3) 2.01 2.19 5.27 4.85 5.51 5.27 0.77", "90 (InGa2) 1.86 2.05 6.50 6.07 6.73 6.51 0.26", "91 (In2Ga) 1.87 2.17 4.04 3.77 4.26 4.05 0.69", "92 (In4) 2.10 2.30 -2.37 -2.29 -2.42 -2.35 0.67", "93 (GaZn3) 1.88 2.11 2.80 2.67 2.86 2.82 0.37", "94 (In3Ga) 1.85 2.58 2.13 2.03 -2.23 2.14 0.97", "95 (In2Ga) 1.85 2.19 5.19 4.84 5.43 5.20 0.05", "96 (In3) 2.13 2.28 4.71 4.36 5.02 4.71 0.44", "97 (InGaZn2) 1.83 2.22 2.05 1.91 2.19 2.06 0.48", "98 (In2GaZn) 1.87 2.24 -2.68 -2.54 -2.83 -2.69 0.89", "99 (In2Ga) 1.84 2.17 -4.65 -4.43 -4.84 -4.65 0.93", "100 (In3Zn) 1.98 2.31 -2.20 -2.07 -2.38 -2.19 0.40", "101 (In2Ga2) 1.92 2.29 2.08 2.01 2.12 2.07 0.77", "102 (In4) 2.15 2.27 -2.98 -2.81 -3.14 -2.97 0.88", "103 (In2GaZn) 1.85 2.27 1.19 1.13 1.18 1.20 0.81", "104 (In2GaZn) 1.90 2.40 2.90 2.74 2.94 2.88 0.64", "105 (In2GaZn) 1.88 2.60 2.52 2.32 2.65 2.53 0.97", "106 (In2Ga) 1.83 2.17 5.94 5.57 6.17 5.95 0.59", "107 (In3) 2.01 2.13 4.77 4.45 4.96 4.77 0.40", "108 (In2Ga) 1.85 2.09 4.65 4.31 4.88 4.65 0.28", "109 (In3) 2.04 2.17 -4.88 -4.51 -5.18 -4.86 0.95", "110 (InGaZn) 1.86 2.12 3.34 3.12 3.47 3.33 0.66", "111 (In3Zn) 2.05 2.23 2.98 2.76 3.13 2.99 0.61", "112 (In2Zn2) 1.97 2.17 -1.98 -1.91 -2.11 -1.97 0.74", "113 (InGa2Zn) 1.87 2.32 2.96 2.75 3.14 2.98 0.68", "114 (In2Zn) 1.88 2.09 3.58 3.22 3.83 3.58 0.21", "115 (In2Ga) 1.83 2.10 4.64 4.22 4.91 4.65 0.45", "116 (InZn3) 1.91 2.19 3.30 3.15 3.41 3.29 0.82", "117 (InGaZn) 1.83 2.17 5.05 4.67 5.29 5.05 0.39", "118 (In4) 2.13 2.38 0.87 -0.73 1.01 0.86 0.91", "119 (In2GaZn) 1.87 2.59 -2.84 -2.70 -2.97 -2.85 0.11", "120 (In3Zn) 2.04 2.11 -3.09 -2.92 -3.26 -3.08 0.33", "121 (InGa2) 1.82 2.16 5.52 5.10 5.77 5.53 0.29", "122 (In2GaZn) 1.89 2.49 5.00 4.70 5.20 5.00 0.34", "123 (InGaZn) 1.82 2.06 5.23 4.96 5.36 5.22 0.54", "124 (In3) 2.02 2.11 4.99 4.64 5.26 4.99 0.66", "125 (In3Zn) 1.96 2.27 2.11 2.01 2.23 2.10 0.50", "126 (In2Ga) 1.86 2.26 5.31 4.91 5.58 5.32 0.28", "127 (In2Zn) 1.85 2.16 4.33 3.98 4.53 4.32 0.62", "128 (In2Zn) 1.93 2.07 4.45 3.94 4.76 4.45 0.70", "129 (In2Ga) 2.02 2.06 5.71 5.26 6.01 5.70 0.46", "130 (In2Ga) 1.83 2.16 5.35 4.98 5.57 5.36 0.13", "131 (In4) 2.13 2.40 1.16 1.17 1.16 1.15 0.60", "132 (InGaZn) 1.85 2.05 3.69 3.37 3.92 3.69 0.90", "133 (In2GaZn) 1.86 2.50 -3.32 -3.16 -3.39 -3.31 0.95", "134 (In2Ga) 1.84 2.12 5.30 4.95 5.51 5.30 0.53", "135 (In2Ga) 1.82 2.17 4.86 4.55 5.08 4.86 0.77", "136 (InZn3) 1.92 2.13 -2.64 -2.43 -2.83 -2.64 0.45", "137 (InGaZn) 1.78 2.13 3.71 3.49 3.87 3.71 0.52", "138 (GaZn2) 1.83 1.96 5.33 4.97 5.50 5.34 0.36", "139 (Ga2Zn2) 1.85 2.12 -3.18 -3.07 -3.29 -3.19 0.69", "140 (InGaZn2) 1.88 2.15 -2.63 -2.55 -2.70 -2.64 0.85", "141 (InGaZn) 1.82 2.04 4.63 4.21 4.89 4.64 0.09", "142 (In4) 2.08 2.60 3.67 3.44 3.87 3.68 0.47", "143 (InGa2Zn) 1.90 2.27 4.30 4.06 4.45 4.30 0.39", "144 (In2Ga) 1.87 2.14 5.92 5.45 6.21 5.92 0.57", "145 (In2Ga) 1.80 2.19 5.60 5.30 5.78 5.61 0.58", "146 (In2Zn2) 1.90 2.25 1.39 1.33 -1.46 1.37 0.97", "147 (In2Ga) 1.83 2.15 4.59 4.25 4.84 4.59 0.80", "148 (In3Zn) 2.04 2.40 2.62 2.34 2.83 2.61 0.49", "149 (In3Zn) 1.99 2.34 3.38 3.13 3.60 3.37 0.34", "150 (In2Ga) 1.82 2.12 -3.33 -3.11 -3.49 -3.33 0.96", "151 (Ga2Zn) 1.88 1.95 -3.13 -2.97 -3.28 -3.16 0.91", "152 (InGa2) 1.87 2.15 6.13 5.76 6.31 6.14 0.77", "153 (InGaZn) 1.83 2.11 2.92 2.67 3.05 2.92 0.65", "154 (In3) 2.06 2.11 5.60 5.19 5.88 5.58 0.40", "155 (In3Zn) 2.01 2.23 -1.77 -1.68 -1.79 -1.76 0.76", "156 (Ga2Zn) 1.79 2.00 3.70 3.42 3.87 3.71 0.88", "157 (InGaZn) 1.84 2.06 6.09 5.61 6.35 6.09 0.21", "158 (InGaZn2) 1.97 2.25 -2.34 -2.20 -2.52 -2.35 0.92", "159 (InGa2Zn) 1.87 2.31 2.95 2.79 3.09 2.97 0.73", "160 (Ga2Zn) 1.83 2.03 -4.18 -4.01 -4.30 -4.20 0.51", "161 (InZn2) 1.89 2.06 3.82 3.38 4.08 3.83 0.38", "162 (In3Zn) 2.01 2.21 -1.50 -1.36 -1.65 -1.50 0.12", "163 (InGaZn) 1.79 2.10 5.28 4.83 5.51 5.29 0.46", "164 (In3Zn) 1.89 2.19 1.55 1.47 1.59 1.55 0.41", "165 (In2Ga) 1.87 2.17 5.17 4.86 5.36 5.16 0.45", "166 (In2Zn) 1.89 2.12 4.08 3.81 4.28 4.06 0.60", "167 (In3Ga) 1.87 2.36 3.76 3.59 3.88 3.75 0.44", "168 (GaZn2) 1.76 1.93 4.70 4.29 4.89 4.70 0.78", "169 (Ga3) 1.86 1.97 5.86 5.53 6.10 5.88 0.72", "170 (In2GaZn) 1.86 2.46 -4.56 -4.35 -4.70 -4.56 0.51"], "mean_size_of_C_Q_MHz": {"all": {"r²SCAN": 3.77, "LAK": 3.52, "HSE06": 3.95, "semicore r²SCAN": 3.77}, "the 54 with 3 metals": {"r²SCAN": 4.74, "LAK": 4.4, "HSE06": 4.96, "semicore r²SCAN": 4.74}, "the 45 with 4 metals": {"r²SCAN": 2.62, "LAK": 2.47, "HSE06": 2.73, "semicore r²SCAN": 2.61}}}, "run_times": ["r²SCAN ground state, with core levels and field gradients, in VASP (171 atoms): 644 s on 16 vCPUs (Intel Xeon).", "LAK ground state, with core levels and field gradients, in VASP (171 atoms): 830 s on 16 vCPUs (AMD EPYC).", "HSE06 ground state, with core levels and field gradients, in VASP (171 atoms): 3,301 s on 16 vCPUs (AMD EPYC).", "semicore r²SCAN ground state, with core levels and field gradients, in VASP (171 atoms): 2,542 s on 16 vCPUs (AMD EPYC)."]}